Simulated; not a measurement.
{"formula": "Cs2V4O9", "space_group": "P4_2/m", "property": "relaxed structure and formation energy", "method": {"name": "r²SCAN+U (U = 1 eV on V)", "program": "dft", "known_error": "On oxides and halides with a U in our tests, it missed measured formation enthalpies by 0.03 eV per atom and volumes by 1% on average. Its competing phases and elements may have used one too. Put on one zero, their energies agreed within 0.13 meV per atom in nine of ten, but about one magnetic run in fifty ended in another state."}, "notes": ["A learned potential took the relaxation's first steps, and DFT finished it. No distortion of lower symmetry was looked for, except any that an order of spins or orbitals brings, so the crystal may be unstable against one.", "The hull is built from a list of measured and predicted phases of these elements, in the same method. Most of those were relaxed by a learned potential and then loosely by DFT, which in a few left the potential's cell as it was.", "The energies of the metals with a U, and of O₂, F₂ and Cl₂, each have a shift that is fitted to measured formation enthalpies.", "A label such as O1 counts that element's sites, in the structure's order.", "The formation energy is relative to bcc Cs, V's fitted energy and O₂'s fitted energy.", "Its gap is called direct or indirect in the zone of the magnetic cell, which is twice as large as the crystal's primitive cell and folds its bands.", "In our tests on six oxides and oxyhalides of Ti or V with one d electron, the gap in r²SCAN with a U was 0.1 to 0.7 eV too narrow in three, but about 0.8 too wide in the three whose measured gaps are only 0.1 to 0.2 eV.", "r²SCAN+U can choose the wrong magnetic order, or give one to a crystal that really has none.", "A U can give moments to a compound with one d electron that really has none, as it does the metal SrVO₃, and VO₂, whose ions really pair."], "caution": "Some of these results are doubtful; see the notes after them.", "values": {"formation_energy_eV_per_atom": -2.488, "energy_above_hull_meV_per_atom": 0, "band_gap_eV": 2.21, "gap_is_direct": true, "least_direct_gap_eV": 2.21, "density_g_per_cm3": 4.06, "volume_Å3_per_atom": 16.73, "magnetic_order": "antiferromagnetic", "kind_of_order_is_decided_in_this_method": false, "net_moment_μB_per_formula_unit": 0.0, "dimensions_of_bonding": 3, "is_polar": false, "nearest_neighbours_Å": {"V–O": 1.63, "Cs–O": 3.18}, "neighbours": {"Cs": "10 O at 3.18 to 3.43 Å", "V": "5 O (1 at 1.63 and 4 at 1.93 to 1.99 Å) [distorted VO₅ square pyramid]", "O1": "4 V at 1.99 Å", "O2": "3 V (2 at 1.93 and 1 at 1.96 Å) and 1 Cs at 3.43 Å", "O3": "1 V at 1.63 Å and 4 Cs (1 at 3.18, 1 at 3.21 and 2 at 3.33 Å)"}, "shortest_distances_of_other_pairs_Å": {"V–V": 2.91, "Cs–Cs": 3.88, "Cs–V": 3.89}, "lowest_mixture_of_other_formulas": [{"formula": "Cs2V3O8", "space_group": "P4bm", "share_of_atoms": 0.533, "formation_energy_eV_per_atom": -2.466, "structure_is_from": "the Materials Project"}, {"formula": "V2O3", "space_group": "C2/c", "share_of_atoms": 0.282, "formation_energy_eV_per_atom": -2.517, "structure_is_from": "the Materials Project"}, {"formula": "Cs5V3O10", "space_group": "P4_12_12", "share_of_atoms": 0.185, "formation_energy_eV_per_atom": -2.413, "structure_is_by_analogy": true}], "energy_above_that_mixture_meV_per_atom": -17}, "structure": {"cell": {"a": 5.731, "c": 15.281}, "sites": [["Cs", "4j", 0.2516, 0.2707, 0], ["V", "8k", 0.1426, 0.2897, 0.2983], ["O", "2e", 0, 0, 0.25], ["O", "8k", 0.1849, 0.621, 0.2828], ["O", "8k", 0.2149, 0.2362, 0.3994]], "relaxed_in": "r²SCAN+U (U = 1 eV on V)", "before_relaxation": {"source": "a calculated one from the Materials Project", "space_group": "P4_2/m", "cell": {"a": 5.732, "c": 15.272}, "sites": [["Cs", "4j", 0.2524, 0.2698, 0], ["V", "8k", 0.1471, 0.2876, 0.2979], ["O", "2e", 0, 0, 0.25], ["O", "8k", 0.1812, 0.6201, 0.2842], ["O", "8k", 0.2226, 0.2333, 0.3998]]}}, "notes_on_the_results": {"notes": ["Through its 5 O, V shares edges with 3 V, and corners with 3 V (V–O–V 137 to 144°). That count leaves out Cs.", "Another structure of this formula, one from the Materials Project in space group I-42d, is level with the crystal, and has nearly the same volume.", "The relaxed crystal is itself among the listed phases, one from the Materials Project, and the Materials Project or the COD lists a sample in its space group.", "The magnetic order is undecided, since the lowest states are too close to rank with confidence.", "Occupations of the d shells' natural orbitals, out of 1 for each spin, with U = 1 eV on V: V, majority 0.97, 0.36, 0.30, 0.28, 0.24 and minority 0.31, 0.26, 0.25, 0.23, 0.09.", "The electrons with a U may settle in several states, and this is the lowest that a search found in this cell."]}, "run_times": {"relaxation_and_ground_state": ["The learned potential PET-OMat, first guess at the structure, which DFT may not use (30 atoms): 12 s on 4 vCPUs (AMD EPYC).", "r²SCAN+U single point, 7 runs (30 atoms, 16 k-points): from 12 s (light settings) to 32 s (spin-polarised, light settings) on 4 vCPUs (AMD EPYC), summing to 2.8 min.", "r²SCAN+U single point, 31 runs (spin-polarised): from 9 s (30 atoms, 16 k-points, light settings) to 41 s (60 atoms, 75 k-points) on 16 vCPUs (AMD EPYC), summing to 9.0 min.", "r²SCAN+U search for the lowest filling of the orbitals, 2 runs (spin-polarised, light settings): 46 s (60 atoms, 4 k-points) and 57 s (30 atoms, 9 k-points) on 4 vCPUs (AMD EPYC).", "r²SCAN+U relaxation, 4 runs: from 15 s (30 atoms, 16 k-points, 8 steps) to 37 s (60 atoms, 8 k-points, spin-polarised, 6 steps) on 16 vCPUs (AMD EPYC), summing to 1.8 min.", "r²SCAN+U single point with band energies, 3 runs (60 atoms, 75 k-points, spin-polarised): from 60 s (bands at 18 k-points) to 2.5 min (bands at 64 k-points) on 16 vCPUs (AMD EPYC), summing to 5.5 min.", "Together these used 4.7 vCPU-hours."]}}